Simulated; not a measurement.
{"formula": "YAcF6", "space_group": "P4_2/m", "property": "spin–orbit splittings at the band edges", "method": {"name": "r²SCAN with spin–orbit coupling", "program": "dft", "known_error": "In our tests on 11 semiconductors with no atom heavier than tellurium, r²SCAN's split-off energies were typically 5% under the measured ones (in Carrier and Wei, arXiv:cond-mat/0403409), while its gaps are usually too narrow, and its spin splittings have had only one test against measurement (Sakano et al., arXiv:1205.3005)."}, "notes": ["The bands, and so the gap, were made self-consistent with spin–orbit coupling, with no atom moved.", "The crystal has an inversion, which with time reversal keeps every level twofold, so no band's spins are split.", "Coordinates of k are in the reciprocal axes of the conventional cell.", "The remaining notes are on the crystal's structure and ground state.", "The gap of a halide in r²SCAN is typically 25 to 35% too narrow, by our tests.", "With spin–orbit coupling a gap in r²SCAN is usually too narrow, so it needn't be nearer the real one than the gap without."], "values": {"r²SCAN_gap_without_the_coupling_eV": 7.88, "r²SCAN_gap_with_the_coupling_eV": 7.77, "valence_top_at": "near k = (0, 0, 0.21)", "conduction_bottom_at": "Γ", "valence_spin_splitting_meV": 0, "valence_spin_splitting_coefficient_α_eV_Å": 0, "conduction_spin_splitting_meV": 0, "conduction_spin_splitting_coefficient_α_eV_Å": 0}, "structure": {"cell": {"a": 5.489, "c": 8.059}, "sites": [["Y", "2e", 0, 0, 0.25], ["Ac", "2b", 0.5, 0.5, 0], ["F", "4j", 0.1355, 0.191, 0], ["F", "8k", 0.2208, 0.3229, 0.3046]], "relaxed_in": "r²SCAN", "starting_structure": "a calculated one from the Alexandria database"}, "ground_state": {"method": "r²SCAN", "program": "dft", "energy_above_hull_meV_per_atom": 98, "magnetic_order": "none"}, "notes_on_the_results": {"notes": ["Without the coupling, neither edge is a threefold level that lies clear of the other bands, so no split-off energy is given."]}, "run_times": {"this_property": ["r²SCAN+SOC single point with band energies (16 atoms, 36 k-points, with a search for the band edges over many further k-points): 2.0 min on 16 vCPUs (AMD EPYC)."]}}